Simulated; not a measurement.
{"formula": "LaAu4In3", "space_group": "R-3m", "property": "electric field gradients and quadrupole couplings", "method": {"name": "r²SCAN", "program": "dft", "known_error": "These runs use's own PAW data, which differ from the ground state's."}, "notes": ["The gradients are for atoms at rest. Vzz is the tensor's principal value of largest size. A coupling is the size of eQVzz/h, for the isotope's tabulated quadrupole moment Q (Stone, IAEA, INDC(NDS)-0833, 2021). A site's number counts its element's sites in the structure's order.", "Spin–orbit coupling is left out, which can move the gradients at and beside Au and In. In our tests it moved some heavy elements' by next to nothing, and Bi's in Bi₂Se₃ by over half.", "At La, In1 and In2, a coarser mesh of k-points may change the gradient by up to a quarter, or by 0.04 × 10²¹ V/m² where it is small."], "structure": {"cell": {"a": 4.608, "c": 29.297}, "sites": [["La", "3a", 0, 0, 0], ["Au", "6c", 0, 0, 0.1282], ["Au", "6c", 0, 0, 0.3913], ["In", "3b", 0, 0, 0.5], ["In", "6c", 0, 0, 0.2452]], "relaxed_in": "r²SCAN", "starting_structure": "a calculated one from the Alexandria database"}, "values": {"sites": {"La": {"Vzz_1e21_V_per_m2": 3.92, "asymmetry": 0.0, "isotope": "139La", "quadrupole_coupling_size_MHz": 19.5, "highest_NQR_line_MHz": 4.18}, "Au1": {"Vzz_1e21_V_per_m2": 2.72, "asymmetry": 0.0, "Vzz_axis": "along c", "isotope": "197Au", "quadrupole_coupling_size_MHz": 36.0, "highest_NQR_line_MHz": 18.0}, "Au2": {"Vzz_1e21_V_per_m2": 4.12, "asymmetry": 0.0, "Vzz_axis": "along c", "isotope": "197Au", "quadrupole_coupling_size_MHz": 54.5, "highest_NQR_line_MHz": 27.2}, "In1": {"Vzz_1e21_V_per_m2": 6.83, "asymmetry": 0.0, "isotope": "115In", "quadrupole_coupling_size_MHz": 128, "highest_NQR_line_MHz": 21.3}, "In2": {"Vzz_1e21_V_per_m2": 9.62, "asymmetry": 0.0, "isotope": "115In", "quadrupole_coupling_size_MHz": 180, "highest_NQR_line_MHz": 29.9}}}, "ground_state": {"method": "r²SCAN", "program": "dft", "energy_above_hull_meV_per_atom": 63, "magnetic_order": "none"}, "notes_on_the_results": {"notes": ["By Löwdin's projections in the DFT code, Au1's d orbitals hold 9.67 electrons, and dxy + dx²−y² − (dxz + dyz)/2 − dz² is −0.05, with z along the axis of Vzz; Au2's d orbitals hold 9.63 electrons, and dxy + dx²−y² − (dxz + dyz)/2 − dz² is −0.03, with z along the axis of Vzz. These counts move charge from anions to cations, so they compare only between sites with like neighbours, and to about 0.03 electron. A positive imbalance makes Vzz more positive, but uneven p orbitals, which aren't counted, often outweigh it.", "The gradient at Au1 and Au2 is less sure than the known error says. Those of linear gold(I) were 11 to 38% too small, and those of square-planar gold(III) up to 1.9 mm/s off, most of all where the measured one is near zero."]}, "run_times": {"this_property": ["r²SCAN single point with electric field gradients (8 atoms, 2,700 k-points): 91 s on 4 vCPUs (Intel Xeon).", "r²SCAN single point with electric field gradients on a coarser k-mesh as a check (8 atoms, 1,323 k-points): 49 s on 4 vCPUs (Intel Xeon).", "r²SCAN single point (8 atoms, 578 k-points): 25 s on 4 vCPUs (AMD EPYC).", "Together these used 11 vCPU-minutes."]}}